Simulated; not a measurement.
{"material": "amorphous Co₂₅Cu₁₈.₈Nb₁₈.₈Ti₁₈.₈Zr₁₈.₈", "nominal_atomic_percent": {"Co": 25.0, "Cu": 18.8, "Nb": 18.8, "Ti": 18.8, "Zr": 18.8}, "how_its_cells_were_made": "The learned potential PET-OMat-S 1.0 cooled 6 melts of about 96 atoms (starting temperature 1700 to 1900 K) at 13 to 15 K/ps, with its pressure corrected to DFT's, to 45% of their starting temperature, and then to 300 K in a few ps. VASP, in r²SCAN at one k-point, with collinear spin from a ferromagnetic start, then relaxed each glass's atoms and volume at 0 K. So fast a quench leaves more disorder than a real glass has, and the composition may really crystallise or unmix.", "cell": "Number 1 of 5. One cell's values scatter about the glass's.", "atoms_in_the_cell": {"Co": 24, "Cu": 18, "Nb": 18, "Ti": 18, "Zr": 18}, "structure": {"method": "A learned potential's quench, relaxed in r²SCAN by VASP.", "cubic_cell_side_angstrom": 11.445, "positions_angstrom": {"Co": [[8.29, 7.1, 9.84], [9.23, 8.95, 11.19], [11.14, 10.96, 3.6], [2.96, 2.84, 10.82], [5.08, 10.01, 1.23], [5.86, 4.37, 4.66], [7.77, 4.4, 5.99], [2.62, 9.72, 0.92], [4.91, 6.2, 3.01], [9.32, 6.67, 5.95], [3.88, 2.35, 1.77], [4.86, 2.04, 4.03], [10.55, 4.55, 5.58], [7.73, 10.19, 1.0], [8.83, 7.76, 3.78], [2.06, 5.84, 10.19], [6.13, 11.3, 11.02], [4.87, 2.77, 8.36], [3.72, 8.54, 3.71], [3.84, 3.64, 5.99], [8.26, 2.75, 1.71], [0.36, 8.85, 0.49], [5.72, 10.45, 7.32], [6.08, 11.37, 4.96]], "Cu": [[7.55, 2.53, 4.07], [9.97, 10.71, 7.4], [2.41, 6.51, 3.4], [4.21, 4.72, 9.68], [7.87, 0.43, 7.08], [1.97, 10.66, 10.14], [10.49, 2.17, 0.44], [0.63, 9.26, 7.89], [6.49, 5.45, 9.58], [3.22, 1.0, 9.07], [10.86, 0.68, 5.72], [5.76, 5.62, 0.47], [9.46, 0.3, 1.74], [7.14, 6.5, 2.25], [11.24, 3.51, 7.68], [10.47, 4.36, 1.47], [4.51, 6.96, 10.17], [1.06, 2.5, 5.82]], "Nb": [[10.01, 9.25, 2.28], [7.78, 9.24, 6.07], [6.14, 2.16, 6.17], [0.66, 4.41, 3.51], [3.32, 9.93, 7.87], [0.36, 6.38, 7.57], [2.08, 7.98, 5.85], [10.81, 7.24, 10.01], [6.78, 8.05, 11.37], [9.51, 8.19, 7.9], [11.19, 6.85, 4.19], [4.57, 9.59, 10.17], [3.92, 11.01, 3.17], [1.75, 5.12, 5.79], [3.73, 0.98, 6.31], [6.95, 6.7, 5.12], [7.52, 2.89, 8.61], [0.9, 1.67, 10.23]], "Ti": [[9.41, 6.89, 1.17], [3.53, 4.17, 3.54], [3.28, 6.5, 7.88], [2.24, 1.76, 3.72], [1.4, 8.96, 2.96], [5.64, 4.78, 7.23], [9.26, 2.61, 6.13], [3.73, 0.55, 0.28], [2.01, 8.09, 10.01], [4.32, 6.4, 5.26], [4.8, 9.36, 5.53], [6.05, 3.88, 2.31], [0.96, 0.57, 7.77], [3.4, 4.82, 0.75], [5.68, 0.65, 8.81], [10.73, 9.13, 5.39], [9.92, 1.61, 8.72], [1.49, 3.01, 1.32]], "Zr": [[8.26, 1.17, 10.99], [6.16, 7.75, 7.99], [3.89, 7.69, 1.21], [0.88, 6.46, 1.14], [11.39, 4.44, 10.27], [8.98, 5.23, 8.07], [8.27, 4.5, 11.35], [6.39, 0.86, 2.15], [6.57, 9.05, 3.07], [5.59, 2.78, 10.99], [8.85, 4.87, 3.58], [0.94, 0.05, 1.52], [10.54, 2.12, 3.31], [7.73, 10.08, 9.23], [2.36, 3.48, 8.25], [8.6, 11.3, 4.33], [1.79, 10.73, 5.25], [10.79, 10.53, 10.1]]}}, "density": {"method": "The volume that VASP's r²SCAN gave after the learned potential's quench.", "known_error": "Against 31 measured amorphous metals it was 3% high on average, and its root-mean-square error in a change was 9%.", "g_per_cm3": 7.46}}